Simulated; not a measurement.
{"material": "amorphous SiO₂/largely crystalline HfO₂ with an oxide layer of 50% Mg and 50% Y", "family": "dipole layers between amorphous silica and largely crystalline hafnia", "design": {"dopant": "Mg", "codopant": "Y", "share": 50}, "added_cations_1e14_per_cm2": {"Mg": 3.63, "Y": 3.63}, "method": "Learned potentials made this structure. NEP89 quenched the two films, and PET-MAD relaxed them, and then, with every mass set to 25 u, melted the middle of the stack at 5000 K, held it at 3200 K for 4.5 ps, cooled it to 1400 K in 9 ps and then to 100 K, and relaxed it. r²SCAN at 500 eV (PAW, Γ point, dipole correction) then relaxed it for up to 12 steps, towards 0.12 eV/Å. Atoms tagged 0 stayed where the potentials put them, and those tagged 2 moved as one body. The undoped stacks' and crystalline oxides' values were calculated beforehand in the DFT code, with the same PAW files. A threshold shift is the vacuum step of a blank, which is the same stack with a layer of HfO₂, less this stack's.", "check_against_measurements": "This method missed its check: for six elements, differences between mean shifts were 0.32 V off, where 0.25 was allowed and predicting no change gives 0.44. That supports a large change's direction, and not its size. The other quantities are unchecked. Measured with Y alone, in other stacks: −0.14 V for 0.1 nm of its oxide, and −0.22 V for 0.7 nm (Zheng et al., IEEE Transactions on Electron Devices, 2022).", "limits": "There is no silicon channel, gate metal or fixed charge, and the layer was put at the interface by hand. The potentials have no explicit long-range electrostatics. PET-MAD's energies favour large dipoles more than r²SCAN's do, so it probably exaggerates differences between layers. The slab's free faces can set its gap. The melt's height is fixed by an assumed volume for each oxide, which the added thickness mostly repeats.", "note": "This is one small glass. Its step scatters from glass to glass by 0.6 to 1.2 V, depending on the layer, so only the mean of many is a prediction. A state's shares are as the DFT code divides it among the atoms, and another division would give other shares.", "zero_of_the_shifts": "The blank only adds HfO₂ to HfO₂, which should shift nothing, yet its vacuum step lies 0.26 ± 0.05 V from that of the stack with no layer, for an unknown cause. So the zero of these shifts is unsure by about that much, and those from the blank were mostly more negative than the measured ones.", "threshold_shift_of_all_cells_V": {"mean": -0.422, "standard_error": 0.072, "cells": 128, "mean_from_the_stack_with_no_layer": -0.158}, "r2SCAN": {"vacuum_step_hafnia_less_silica_eV": -1.171, "slab_gap_eV": 4.15, "highest_filled_state_shares": {"O": 0.94, "Si": 0.0, "Hf": 0.04, "Y": 0.01, "Mg": 0.01}, "lowest_empty_state_shares": {"O": 0.39, "Si": 0.0, "Hf": 0.61, "Y": 0.0, "Mg": 0.0}, "threshold_shift_V": -0.4, "largest_force_left_eV_per_angstrom": 0.054, "dopants": {"Mg": {"effective_coordination_number": 4.33, "oxygen_bond_angstrom": 2.027, "share_of_its_oxygens_on_Si": 0.39, "share_of_its_oxygens_on_Hf": 0.61}, "Y": {"effective_coordination_number": 5.3, "oxygen_bond_angstrom": 2.261, "share_of_its_oxygens_on_Si": 0.3, "share_of_its_oxygens_on_Hf": 0.75}}, "Si_O_Si_bridges": 43, "oxygens_on_one_Si": 10, "O_O_bonds": 0}, "structure_from_the_learned_potentials": {"cell_angstrom": [10.5, 10.5, 28.0], "elements": "O Si Si O O Si Si O O Si O O O O O O Si Si O O O O O Si O O O O O Si O O Si Si Si O O O O O Si O Si O O Si O Si O O O O O O Si Si Si O Si O Si O O O O O Si Si Si O O O O O O O Hf O O Hf Hf O Hf O Hf O O Hf O O O Hf O O Hf O Hf O O Hf O O O O Hf O O O Hf Hf O O O Hf O Hf O Hf O O O Hf O Hf O Hf O O O Hf O O Hf O O Hf O Hf O O O Hf O O O Y O O Mg O O Mg Y Mg Y O O O Mg O O Y", "tags": "011101101001001000001100111100000101100011010011010001100011010011011000122121121211212112122221111211222212211222212111211221121211122122112122111111111111111111", "positions_angstrom": [[3.617, 1.126, 7.23], [0.092, 2.674, 12.843], [8.124, 1.277, 11.764], [8.302, 0.992, 10.199], [2.63, 7.328, 5.403], [4.715, 5.665, 12.458], [1.545, 1.268, 10.618], [6.095, 4.151, 5.64], [6.033, 4.68, 12.135], [1.507, 3.139, 6.026], [9.418, 0.23, 5.857], [2.029, 8.361, 9.834], [2.141, 4.634, 5.787], [0.182, 6.115, 5.849], [5.919, 2.925, 10.064], [10.441, 2.784, 5.693], [6.279, 2.517, 5.83], [1.749, 6.162, 6.179], [7.219, 9.412, 6.708], [8.988, 1.961, 7.78], [5.686, 9.09, 13.7], [9.548, 1.444, 12.556], [2.459, 2.173, 5.129], [8.832, 9.543, 6.809], [3.304, 4.827, 12.641], [5.321, 8.954, 10.995], [4.96, 6.422, 13.843], [1.72, 10.381, 11.438], [9.32, 8.074, 6.413], [2.61, 7.685, 8.498], [4.846, 8.746, 6.17], [6.202, 2.205, 7.429], [6.778, 5.261, 6.63], [9.109, 7.704, 11.872], [9.443, 6.507, 6.785], [0.294, 1.19, 9.634], [7.444, 2.736, 12.066], [1.699, 2.822, 7.62], [9.465, 6.393, 8.416], [7.808, 2.2, 5.378], [1.314, 8.802, 11.205], [4.865, 6.549, 11.084], [3.26, 8.761, 5.946], [10.183, 8.71, 11.139], [5.09, 1.649, 5.113], [9.194, 1.832, 6.155], [2.838, 1.648, 9.738], [6.352, 9.26, 12.247], [9.324, 9.931, 8.308], [0.674, 5.958, 10.609], [3.969, 6.852, 8.812], [2.619, 8.9, 7.424], [6.53, 4.688, 8.13], [9.22, 4.164, 10.003], [5.884, 3.121, 11.664], [3.077, 2.262, 8.257], [6.088, 8.315, 7.076], [6.265, 6.781, 6.586], [9.779, 5.644, 9.847], [1.386, 2.422, 11.803], [3.602, 1.123, 5.599], [4.759, 2.42, 12.51], [8.343, 5.433, 6.286], [1.749, 6.509, 7.786], [6.965, 0.295, 12.306], [9.809, 7.179, 13.221], [5.746, 3.326, 8.507], [9.352, 0.922, 8.971], [5.05, 7.675, 9.915], [5.972, 8.356, 8.708], [3.092, 10.142, 5.096], [4.138, 3.494, 8.357], [3.483, 3.181, 15.483], [0.283, 7.74, 20.88], [0.332, 9.491, 22.835], [3.992, 0.76, 16.846], [1.698, 9.489, 21.36], [1.568, 2.555, 19.234], [4.35, 2.225, 18.855], [6.947, 2.482, 21.379], [0.284, 7.593, 18.782], [5.535, 0.737, 20.89], [8.021, 2.445, 17.686], [9.165, 0.656, 17.626], [9.538, 4.233, 22.471], [1.042, 9.518, 19.147], [8.39, 9.487, 22.901], [0.201, 4.252, 18.737], [9.291, 8.129, 17.524], [8.058, 4.232, 21.092], [4.601, 6.839, 17.003], [6.946, 5.983, 21.378], [3.133, 9.487, 22.895], [8.392, 5.986, 22.9], [1.697, 2.488, 21.358], [6.743, 9.51, 19.133], [5.499, 7.58, 15.41], [1.32, 3.97, 17.066], [0.96, 2.717, 14.227], [6.95, 9.484, 21.374], [3.974, 9.372, 18.569], [1.55, 0.923, 17.259], [5.576, 2.482, 22.851], [5.531, 4.232, 20.892], [1.696, 5.989, 21.36], [2.813, 7.74, 21.076], [9.17, 4.089, 16.845], [8.061, 7.734, 21.087], [9.537, 7.735, 22.47], [5.394, 4.047, 18.833], [3.703, 4.43, 17.968], [5.532, 7.728, 20.892], [8.391, 2.482, 22.904], [9.539, 0.736, 22.469], [5.577, 5.981, 22.851], [3.07, 2.653, 13.669], [0.281, 4.238, 20.879], [5.278, 0.403, 18.57], [6.04, 9.193, 16.549], [9.459, 5.89, 18.749], [0.334, 2.488, 22.836], [2.916, 2.533, 17.403], [6.828, 2.482, 19.282], [4.28, 4.236, 22.473], [5.576, 9.485, 22.842], [2.544, 9.597, 16.927], [1.482, 5.928, 19.196], [2.815, 0.737, 21.074], [9.521, 2.638, 19.057], [4.28, 7.736, 22.473], [1.58, 7.726, 17.242], [6.532, 5.97, 19.072], [0.279, 0.93, 18.794], [2.811, 4.241, 21.077], [0.333, 5.986, 22.837], [7.948, 9.617, 17.042], [0.286, 0.742, 20.879], [4.281, 0.735, 22.471], [3.765, 8.932, 15.408], [6.694, 1.05, 16.959], [8.063, 0.735, 21.084], [7.848, 5.706, 17.482], [3.134, 2.488, 22.887], [3.134, 5.99, 22.892], [9.937, 4.148, 12.851], [10.213, 8.042, 15.295], [1.953, 8.073, 12.506], [1.242, 9.473, 15.287], [2.565, 9.461, 13.86], [1.038, 5.89, 15.017], [8.684, 6.423, 10.941], [8.331, 4.539, 11.697], [2.642, 5.858, 16.71], [5.314, 7.848, 18.789], [1.207, 5.904, 12.718], [3.35, 0.758, 13.952], [7.335, 6.79, 15.961], [8.595, 9.484, 15.266], [0.198, 4.148, 15.464], [7.684, 8.378, 12.113], [6.675, 4.044, 17.264], [5.224, 0.275, 15.13]]}, "structure_after_r2SCAN": {"cell_angstrom": [10.5, 10.5, 28.0], "elements": "O Si Si O O Si Si O O Si O O O O O O Si Si O O O O O Si O O O O O Si O O Si Si Si O O O O O Si O Si O O Si O Si O O O O O O Si Si Si O Si O Si O O O O O Si Si Si O O O O O O O Hf O O Hf Hf O Hf O Hf O O Hf O O O Hf O O Hf O Hf O O Hf O O O O Hf O O O Hf Hf O O O Hf O Hf O Hf O O O Hf O Hf O Hf O O O Hf O O Hf O O Hf O Hf O O O Hf O O O Y O O Mg O O Mg Y Mg Y O O O Mg O O Y", "tags": "011101101001001000001100111100000101100011010011010001100011010011011000122121121211212112122221111211222212211222212111211221121211122122112122111111111111111111", "positions_angstrom": [[3.617, 1.126, 7.23], [0.102, 2.557, 12.785], [8.137, 1.194, 11.74], [8.297, 0.951, 10.173], [2.63, 7.328, 5.403], [4.721, 5.566, 12.336], [1.54, 1.215, 10.554], [6.095, 4.151, 5.64], [6.076, 4.612, 12.121], [1.507, 3.139, 6.026], [9.418, 0.23, 5.857], [2.002, 8.352, 9.804], [2.141, 4.634, 5.787], [0.182, 6.115, 5.849], [5.954, 2.894, 10.046], [10.441, 2.784, 5.693], [6.279, 2.517, 5.83], [1.749, 6.162, 6.179], [7.219, 9.412, 6.708], [8.988, 1.961, 7.78], [5.687, 8.975, 13.555], [9.568, 1.32, 12.517], [2.459, 2.173, 5.129], [8.832, 9.543, 6.809], [3.33, 4.685, 12.381], [5.208, 8.954, 10.936], [4.796, 6.309, 13.74], [1.642, 10.332, 11.392], [9.32, 8.074, 6.413], [2.61, 7.685, 8.498], [4.846, 8.746, 6.17], [6.202, 2.205, 7.429], [6.778, 5.261, 6.63], [9.048, 7.61, 11.732], [9.443, 6.507, 6.785], [0.305, 1.17, 9.566], [7.5, 2.668, 12.052], [1.699, 2.822, 7.62], [9.465, 6.393, 8.416], [7.808, 2.2, 5.378], [1.229, 8.76, 11.138], [4.979, 6.493, 11.017], [3.26, 8.761, 5.946], [10.112, 8.643, 11.024], [5.09, 1.649, 5.113], [9.194, 1.832, 6.155], [2.858, 1.596, 9.719], [6.326, 9.202, 12.115], [9.324, 9.931, 8.308], [0.666, 5.872, 10.499], [3.969, 6.852, 8.812], [2.619, 8.9, 7.424], [6.53, 4.688, 8.13], [9.235, 4.056, 9.947], [5.948, 3.056, 11.645], [3.077, 2.262, 8.257], [6.088, 8.315, 7.076], [6.265, 6.781, 6.586], [9.764, 5.544, 9.777], [1.37, 2.388, 11.703], [3.602, 1.123, 5.599], [4.874, 2.301, 12.497], [8.343, 5.433, 6.286], [1.749, 6.509, 7.786], [6.955, 0.226, 12.256], [9.742, 7.048, 13.059], [5.746, 3.326, 8.507], [9.346, 0.916, 8.953], [5.05, 7.654, 9.882], [5.972, 8.356, 8.708], [3.092, 10.142, 5.096], [4.138, 3.494, 8.357], [3.533, 3.117, 15.236], [0.298, 7.629, 20.514], [0.347, 9.38, 22.469], [3.964, 0.662, 16.543], [1.713, 9.379, 20.994], [1.556, 2.46, 18.892], [4.37, 2.121, 18.52], [6.961, 2.372, 21.013], [0.26, 7.495, 18.434], [5.55, 0.627, 20.524], [8.017, 2.36, 17.308], [9.138, 0.545, 17.284], [9.553, 4.123, 22.105], [1.052, 9.424, 18.758], [8.405, 9.376, 22.534], [0.19, 4.157, 18.393], [9.259, 8.042, 17.203], [8.073, 4.122, 20.726], [4.548, 6.802, 16.827], [6.961, 5.873, 21.012], [3.148, 9.377, 22.529], [8.407, 5.876, 22.534], [1.712, 2.378, 20.992], [6.761, 9.412, 18.799], [5.412, 7.545, 15.218], [1.317, 3.884, 16.746], [0.995, 2.578, 14.131], [6.965, 9.374, 21.008], [3.95, 9.314, 18.313], [1.526, 0.868, 16.934], [5.591, 2.372, 22.485], [5.546, 4.122, 20.526], [1.711, 5.879, 20.994], [2.827, 7.629, 20.71], [9.156, 4.021, 16.503], [8.076, 7.624, 20.721], [9.551, 7.625, 22.104], [5.41, 3.938, 18.479], [3.696, 4.332, 17.694], [5.547, 7.618, 20.526], [8.406, 2.372, 22.538], [9.554, 0.626, 22.103], [5.592, 5.87, 22.485], [3.072, 2.595, 13.458], [0.296, 4.127, 20.513], [5.288, 0.292, 18.214], [5.966, 9.183, 16.318], [9.454, 5.797, 18.414], [0.349, 2.378, 22.47], [2.909, 2.446, 17.116], [6.842, 2.37, 18.908], [4.294, 4.126, 22.106], [5.591, 9.374, 22.475], [2.496, 9.536, 16.671], [1.486, 5.837, 18.815], [2.83, 0.626, 20.708], [9.511, 2.542, 18.684], [4.295, 7.625, 22.106], [1.508, 7.643, 16.872], [6.556, 5.841, 18.749], [0.248, 0.837, 18.439], [2.826, 4.131, 20.71], [0.347, 5.876, 22.471], [7.926, 9.518, 16.684], [0.301, 0.632, 20.512], [4.296, 0.625, 22.105], [3.699, 8.848, 15.157], [6.698, 0.999, 16.546], [8.078, 0.625, 20.718], [7.833, 5.62, 17.158], [3.149, 2.377, 22.521], [3.149, 5.879, 22.526], [9.944, 4.034, 12.829], [10.26, 7.981, 15.045], [1.86, 8.001, 12.418], [1.192, 9.494, 15.044], [2.521, 9.44, 13.652], [1.064, 5.813, 14.763], [8.648, 6.305, 10.835], [8.369, 4.466, 11.66], [2.629, 5.774, 16.475], [5.283, 7.774, 18.495], [1.246, 5.822, 12.559], [3.325, 0.7, 13.695], [7.255, 6.77, 15.717], [8.571, 9.36, 14.917], [0.163, 4.102, 15.171], [7.614, 8.298, 11.86], [6.664, 3.961, 16.892], [5.215, 0.265, 14.832]]}, "run_times": ["melt and quench of 2 cells with the learned potential PET-MAD, 64 runs (162 atoms): 3,751 to 5,517 s each on 4 vCPUs (AMD EPYC).", "r²SCAN relaxation, 128 runs (162 atoms): 134 to 1,151 s each on 16 vCPUs (AMD EPYC, Intel Xeon).", "HSE06 single point, 4 runs (162 atoms): 426 to 586 s each on 16 vCPUs (AMD EPYC)."]}